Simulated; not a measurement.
{"formula": "CaMnP2O7", "space_group": "P-1", "property": "refractive index and optical absorption", "method": {"name": "r²SCAN+U by independent particles, moved to HSE06's gap, without excitons, local fields, phonons or spin–orbit coupling", "program": "dft", "known_error": "We have no test on magnets, and in our tests on 54 other crystals with direct gaps over 1.2 eV, it missed the refractive index measured below the gap by 3% on average."}, "notes": ["In a magnet one shift for all transitions is crude, and those within an ion's own shell, which colour many such crystals, are missing.", "The onsets share the error of HSE06's gap. We have no test on such salts of divalent manganese, and in our tests on ten ionic halides without moments, to which it gave 4 to 6 eV, HSE06 was 1.1 to 2.6 eV narrower than the measured band gap.", "The remaining notes are on the crystal's structure and ground state.", "In our tests on oxides of divalent Mn or Ni, the gap in r²SCAN with a U was mostly too narrow, by up to 1.8 eV.", "r²SCAN+U can choose the wrong magnetic order, or give one to a crystal that really has none."], "caution": "The crystal's structure or ground state is in some doubt; see the notes after the results.", "values": {"refractive_index_at_long_wavelengths": 1.67, "electronic_permittivity": 2.8, "refractive_index_at_589_nm": 1.69, "refractive_index_at_589_nm_by_polarisation": {"nearly perpendicular to the bc plane": 1.68, "at 4° from c": 1.69, "at 9° from b": 1.7}, "birefringence_at_long_wavelengths": 0.021, "birefringence_at_589_nm": 0.021, "abbe_number": 71, "onset_of_direct_absorption_at_1_per_μm_eV": 6.4, "onset_above_band_gap_eV": 0.6, "onset_of_direct_absorption_at_10_per_μm_eV": 8.0, "direct_absorption_at_589_nm_per_μm": 0, "efficiency_of_an_ideal_solar_cell_0.5_μm_thick_by_direct_absorption_percent": 0.0}, "structure": {"cell": {"a": 6.633, "b": 6.605, "c": 6.549, "alpha": 83.14, "beta": 87.26, "gamma": 66.01}, "sites": [["Ca", "2i", 0.1869, 0.264, 0.371], ["Mn", "2i", 0.2329, 0.8952, 0.8499], ["P", "2i", 0.26, 0.7645, 0.3545], ["P", "2i", 0.3181, 0.3642, 0.8678], ["O", "2i", 0.1388, 0.945, 0.1788], ["O", "2i", 0.1427, 0.6184, 0.4337], ["O", "2i", 0.1439, 0.6007, 0.8678], ["O", "2i", 0.2583, 0.2099, 0.7543], ["O", "2i", 0.3109, 0.8816, 0.5201], ["O", "2i", 0.4141, 0.2575, 0.081], ["O", "2i", 0.4836, 0.5983, 0.263]], "relaxed_in": "r²SCAN+U (U = 1.7 eV on Mn)", "starting_structure": "a calculated one from the Materials Project"}, "ground_state": {"method": "r²SCAN+U", "program": "dft", "energy_above_hull_meV_per_atom": 0, "magnetic_order": "antiferromagnetic"}, "notes_on_the_results": {"notes": ["Every transition is moved up by 1.04 eV, which makes the least direct gap 5.80 eV, as in HSE06. That is also its band gap.", "The transition across r²SCAN+U's least direct gap is weak: its Kane energy 2|p|²/m is 0.01 eV, as a mean over polarisations. The first transition at that point whose mean Kane energy is 1 eV or more lies 1.91 eV higher.", "Direct absorption that is under 1 per μm, but can still matter in a thick piece, begins at the least direct gap of 5.80 eV.", "Some polarisation reaches 1 per μm at 6.37 eV, and at 6.66 eV all of them do, a spread of 0.29 eV. The first polarisation lies at 26° from c and the last at 29° from a, 88° apart. In between, the strongest absorption falls back to 1.6 per μm, at 6.52 eV.", "Up to 13 eV, the mean ε₂, smoothed by 0.1 eV, has a peak of 3.5 at 11.7 eV.", "The remaining notes are on the crystal's structure and ground state.", "The crystal's relaxation moved far from the starting structure."]}, "run_times": {"this_property": ["HSE06 single point with band energies (44 atoms, 12 k-points, bands at 7 k-points, spin-polarised): 72 s on 16 vCPUs (AMD EPYC).", "r²SCAN+U single point with independent-particle optics (44 atoms, 75 k-points, 312 bands, k·p interpolation between the k-points, spin-polarised): 4.0 min on 16 vCPUs (AMD EPYC).", "r²SCAN+U single point with independent-particle optics (44 atoms, 75 k-points, 1 k-point for the optics, 117 empty bands, spin-polarised): 90 s on 16 vCPUs (AMD EPYC).", "Together these used 1.8 vCPU-hours."]}}